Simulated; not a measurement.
{"material": "amorphous Tb₀.₉Hf₀.₁O₁.₅₅ on Ga₂AsP", "family": "amorphous insulators on silicon, germanium and other cubic channels", "design": {"channel": "Ga2AsP", "host": "Tb", "guest": "Hf", "share": 0.1, "nitrogen": 0}, "what": "one cell of amorphous Tb₀.₉Hf₀.₁O₁.₅₅", "formula": "Hf4Tb34O59", "method": "Quenched from the melt with the learned potential PET-MAD, which also gave the vibrations, and relaxed with its cell in r²SCAN (our DFT code). The gap with vibrations is from one snapshot, so its difference from the gap at rest is noisy. A gap is at Γ. It passes over one filled level for every 20 anions, and up to as many empty ones that are spread over fewer than ten atoms. The optical permittivity is from r²SCAN in VASP.", "check_against_measurements": {"summary": "This method failed its check, against internal photoemission from one group on 12 channels and photoemission from seven groups on silicon. Between channels, a change in the insulator's conduction edge over the channel's valence edge was 0.68 eV off (root mean square), where 0.5 was allowed and predicting no change gives 0.70. A change of insulator was 0.69 eV off for electrons, against 0.64, and 0.87 for holes, against 0.92. Without silica, both were about twice as far off as predicting no change. Against internal photoemission, the conduction edges of insulators other than silica lay 0.5 eV too low on silicon, on average, and 0.5 eV too high on germanium. Barriers for holes were 0.7 eV too high on average, and Al₂O₃'s and HfO₂'s on silicon 0.9 to 2.3 eV too high. Nine of the alloy channels weren't compared, SiGe among them. The channel's gap, which the barrier for electrons subtracts, is unchecked, as are the density, the permittivity and the bonds.", "properties": {}}, "known_limit": "Where our DFT code holds a lanthanide's 4f shell in the core, it uses pslibrary's PAW files with an added f projector. That projector was set by agreement with VASP, so a repeat in VASP isn't wholly independent.", "caveats": ["The learned potential treated Tb as Y. DFT has Tb with its 4f shell in the core, so the edges leave out any 4f levels.", "By our own rule, a cell is partly crystallised if its cations' strongest Bragg peak is over half a perfect crystal's. Glassy ones have 0.15 to 0.4 of it, and some lie between.", "The hybrid's gaps of these glasses can miss those of real films by about 2 eV either way. Silica's is 9.9 eV against a measured 8.9 (Afanas'ev and Stesmans, 2000)."], "quench_ps": 13.8, "partly_crystallised": false, "density_g_cm3": 7.64, "optical_permittivity_zz": 3.731, "gap_ev": {"r2scan": 3.985, "hse06": 4.95, "dielectric_dependent_pbe0": 5.841, "dielectric_dependent_pbe0_with_vibrations": 5.684}, "cations": {"Hf": {"anions_around": 5.5, "median_bond_angstrom": 2.064}, "Tb": {"anions_around": 5.912, "median_bond_angstrom": 2.287}}, "largest_force_left_ev_angstrom": 0.069, "structure_from_learned_potential": {"lattice_angstrom": [[11.487, 0.0, 0.0], [0.0, 11.487, 0.0], [0.0, 0.0, 11.487]], "sites_fractional": [["O", 0.8384, 0.6098, 0.6455], ["Tb", 0.225, 0.962, 0.0159], ["O", 0.7639, 0.312, 0.6644], ["O", 0.9944, 0.6386, 0.8721], ["Tb", 0.3733, 0.0851, 0.5322], ["O", 0.2254, 0.4575, 0.5719], ["O", 0.8831, 0.9621, 0.5328], ["Tb", 0.5285, 0.8856, 0.9056], ["O", 0.4069, 0.6706, 0.5116], ["O", 0.0991, 0.951, 0.861], ["O", 0.2142, 0.134, 0.4224], ["O", 0.7381, 0.2525, 0.9218], ["O", 0.5014, 0.3266, 0.857], ["O", 0.4829, 0.9156, 0.5659], ["Tb", 0.1201, 0.2919, 0.5185], ["Tb", 0.846, 0.4513, 0.537], ["O", 0.0002, 0.1736, 0.8422], ["O", 0.4038, 0.7788, 0.8067], ["Tb", 0.3512, 0.6344, 0.9224], ["Tb", 0.535, 0.7829, 0.4106], ["O", 0.9808, 0.0583, 0.3326], ["O", 0.1739, 0.6992, 0.7054], ["Tb", 0.7796, 0.9937, 0.3666], ["Tb", 0.2962, 0.2201, 0.2719], ["Tb", 0.1208, 0.5105, 0.7456], ["O", 0.2351, 0.962, 0.6148], ["O", 0.8128, 0.1165, 0.2095], ["O", 0.2932, 0.4866, 0.8158], ["O", 0.5013, 0.2036, 0.6222], ["O", 0.387, 0.8691, 0.06], ["O", 0.7102, 0.4028, 0.4107], ["O", 0.1988, 0.7603, 0.9652], ["Tb", 0.7633, 0.5029, 0.2604], ["Hf", 0.3376, 0.5227, 0.4574], ["O", 0.3153, 0.0886, 0.1363], ["Tb", 0.8078, 0.6798, 0.8073], ["Tb", 0.7111, 0.7911, 0.1654], ["O", 0.2525, 0.1368, 0.9092], ["O", 0.6064, 0.6563, 0.2671], ["Tb", 0.7102, 0.1084, 0.0538], ["Tb", 0.5784, 0.275, 0.4557], ["O", 0.8972, 0.3987, 0.1649], ["O", 0.8709, 0.9797, 0.0172], ["O", 0.5428, 0.1569, 0.1173], ["O", 0.4504, 0.1554, 0.3679], ["Tb", 0.4747, 0.9886, 0.1975], ["Tb", 0.8891, 0.3332, 0.8163], ["O", 0.1104, 0.8849, 0.1629], ["O", 0.1392, 0.3471, 0.313], ["O", 0.0463, 0.7993, 0.4332], ["Tb", 0.8571, 0.1591, 0.577], ["Tb", 0.6248, 0.199, 0.7672], ["Tb", 0.9499, 0.5304, 0.0317], ["O", 0.765, 0.0695, 0.7318], ["O", 0.6755, 0.8259, 0.7919], ["Tb", 0.4179, 0.1995, 0.9879], ["O", 0.6295, 0.9243, 0.0606], ["Hf", 0.9686, 0.9942, 0.166], ["Tb", 0.9865, 0.7047, 0.278], ["O", 0.2637, 0.2249, 0.6483], ["Tb", 0.2653, 0.7593, 0.1973], ["O", 0.6304, 0.4214, 0.1434], ["Tb", 0.1228, 0.2538, 0.9876], ["Tb", 0.8916, 0.7617, 0.5397], ["O", 0.9997, 0.3928, 0.6589], ["Tb", 0.3846, 0.3608, 0.6935], ["Tb", 0.9563, 0.2519, 0.266], ["Tb", 0.0825, 0.9846, 0.4723], ["Hf", 0.2111, 0.4778, 0.2098], ["Tb", 0.1626, 0.0952, 0.7419], ["Tb", 0.3351, 0.798, 0.6371], ["O", 0.9296, 0.8251, 0.7482], ["O", 0.5275, 0.5857, 0.9874], ["O", 0.799, 0.5016, 0.8961], ["O", 0.6245, 0.9095, 0.2942], ["Tb", 0.6379, 0.4279, 0.9591], ["O", 0.934, 0.293, 0.4508], ["O", 0.8382, 0.647, 0.1397], ["Tb", 0.4916, 0.5375, 0.1762], ["O", 0.3844, 0.8493, 0.3077], ["O", 0.3206, 0.5933, 0.1138], ["O", 0.3726, 0.4304, 0.3007], ["O", 0.4616, 0.4202, 0.5293], ["Hf", 0.0893, 0.7765, 0.8307], ["O", 0.0429, 0.1278, 0.5999], ["O", 0.052, 0.1449, 0.1209], ["O", 0.0844, 0.5865, 0.1574], ["O", 0.2617, 0.3384, 0.0985], ["Tb", 0.6659, 0.9329, 0.6307], ["O", 0.6951, 0.1149, 0.4857], ["O", 0.869, 0.8616, 0.2462], ["Tb", 0.9068, 0.0002, 0.8378], ["O", 0.8832, 0.6003, 0.3977], ["O", 0.5235, 0.0722, 0.8754], ["O", 0.2335, 0.6097, 0.3338], ["O", 0.7093, 0.811, 0.4979], ["O", 0.0444, 0.4079, 0.9115]]}, "structure_after_r2scan": {"lattice_angstrom": [[11.663, 0.021, 0.085], [0.021, 11.308, 0.015], [0.085, 0.015, 11.638]], "sites_fractional": [["O", 0.835, 0.6108, 0.6472], ["Tb", 0.2218, 0.9599, 0.0154], ["O", 0.7621, 0.3157, 0.6679], ["O", 0.9931, 0.6398, 0.8708], ["Tb", 0.3718, 0.0856, 0.5339], ["O", 0.2265, 0.459, 0.5711], ["O", 0.8907, 0.9651, 0.5312], ["Tb", 0.527, 0.8807, 0.9057], ["O", 0.4076, 0.669, 0.5049], ["O", 0.0932, 0.9522, 0.8652], ["O", 0.2172, 0.1328, 0.4216], ["O", 0.7366, 0.2516, 0.9234], ["O", 0.5019, 0.3308, 0.857], ["O", 0.4814, 0.9142, 0.5646], ["Tb", 0.1208, 0.2931, 0.5158], ["Tb", 0.8444, 0.4512, 0.5368], ["O", 0.9959, 0.1728, 0.842], ["O", 0.4057, 0.7737, 0.8031], ["Tb", 0.3478, 0.6331, 0.9236], ["Tb", 0.5409, 0.7852, 0.4101], ["O", 0.9845, 0.0575, 0.3298], ["O", 0.1717, 0.7, 0.7026], ["Tb", 0.7822, 0.9947, 0.3712], ["Tb", 0.3019, 0.2182, 0.2713], ["Tb", 0.1201, 0.5092, 0.744], ["O", 0.2341, 0.9599, 0.616], ["O", 0.8151, 0.1169, 0.2131], ["O", 0.29, 0.4841, 0.8153], ["O", 0.5014, 0.2025, 0.6249], ["O", 0.3838, 0.8642, 0.0572], ["O", 0.7113, 0.4018, 0.4122], ["O", 0.197, 0.7592, 0.957], ["Tb", 0.7617, 0.5028, 0.2604], ["Hf", 0.3359, 0.5218, 0.4536], ["O", 0.3158, 0.0859, 0.1344], ["Tb", 0.8083, 0.6819, 0.8088], ["Tb", 0.7197, 0.7976, 0.163], ["O", 0.2496, 0.1366, 0.9082], ["O", 0.6156, 0.6602, 0.2664], ["Tb", 0.7104, 0.1128, 0.0614], ["Tb", 0.5791, 0.272, 0.4581], ["O", 0.8946, 0.3961, 0.1629], ["O", 0.8639, 0.9693, 0.0265], ["O", 0.5394, 0.1614, 0.1131], ["O", 0.4521, 0.1555, 0.3696], ["Tb", 0.4765, 0.9836, 0.1895], ["Tb", 0.8872, 0.3358, 0.8167], ["O", 0.1094, 0.883, 0.163], ["O", 0.1413, 0.3449, 0.312], ["O", 0.0474, 0.7956, 0.4338], ["Tb", 0.8604, 0.159, 0.583], ["Tb", 0.6248, 0.2013, 0.7687], ["Tb", 0.951, 0.5314, 0.0325], ["O", 0.766, 0.0692, 0.7348], ["O", 0.6752, 0.8266, 0.7923], ["Tb", 0.415, 0.2004, 0.9839], ["O", 0.6236, 0.9269, 0.06], ["Hf", 0.9677, 0.9912, 0.1682], ["Tb", 0.9897, 0.6996, 0.2807], ["O", 0.2639, 0.2243, 0.6463], ["Tb", 0.2646, 0.7604, 0.2026], ["O", 0.6288, 0.4258, 0.1441], ["Tb", 0.1224, 0.2551, 0.9871], ["Tb", 0.8921, 0.7643, 0.5405], ["O", 0.9989, 0.3907, 0.6569], ["Tb", 0.3843, 0.361, 0.6909], ["Tb", 0.9618, 0.2525, 0.2675], ["Tb", 0.0844, 0.9842, 0.4711], ["Hf", 0.2146, 0.4765, 0.2079], ["Tb", 0.159, 0.0947, 0.7416], ["Tb", 0.3355, 0.7934, 0.6362], ["O", 0.9297, 0.8281, 0.748], ["O", 0.5269, 0.593, 0.9899], ["O", 0.7988, 0.5031, 0.9006], ["O", 0.6291, 0.9149, 0.2918], ["Tb", 0.6363, 0.4305, 0.961], ["O", 0.9356, 0.292, 0.4511], ["O", 0.8435, 0.648, 0.1428], ["Tb", 0.4939, 0.5481, 0.1769], ["O", 0.3922, 0.8439, 0.3038], ["O", 0.3204, 0.5956, 0.1145], ["O", 0.3727, 0.4318, 0.2969], ["O", 0.4575, 0.4176, 0.5242], ["Hf", 0.0877, 0.7771, 0.8275], ["O", 0.0457, 0.1288, 0.5988], ["O", 0.0498, 0.1412, 0.1162], ["O", 0.0858, 0.5799, 0.1561], ["O", 0.2611, 0.3376, 0.0961], ["Tb", 0.6595, 0.938, 0.6323], ["O", 0.6965, 0.1125, 0.4966], ["O", 0.8723, 0.8589, 0.2533], ["Tb", 0.9019, 0.9993, 0.8461], ["O", 0.8816, 0.5996, 0.3996], ["O", 0.5169, 0.0697, 0.871], ["O", 0.23, 0.6099, 0.3329], ["O", 0.7121, 0.8208, 0.4973], ["O", 0.0433, 0.4086, 0.9066]]}, "run_times": ["r²SCAN and HSE06 on the channel's crystal in our DFT code (8 atoms): 49 s on 16 vCPUs (AMD EPYC).", "melt, quench and vibrations of the glass with PET-MAD, 6 runs (97 atoms): 772 to 885 s each on 4 vCPUs (Intel Xeon).", "r²SCAN relaxation of the glass in our DFT code, 6 runs (97 atoms): 144 to 736 s each on 16 vCPUs (AMD EPYC, Intel Xeon).", "levels of the glass in our DFT code, once with HSE06 and twice with dielectric-dependent PBE0, 6 runs (97 atoms): 218 to 543 s each on 16 vCPUs (AMD EPYC, Intel Xeon).", "melt and quench of the insulator on the channel with PET-MAD, 10 runs (220 atoms): 652 to 1,135 s each on 16 vCPUs (AMD EPYC, Intel Xeon).", "r²SCAN relaxation of the stack in our DFT code, 10 runs (220 atoms): 231 to 627 s each on 16 vCPUs (AMD EPYC, Intel Xeon)."]}